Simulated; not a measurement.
{"material": "amorphous In₆₂Zn₂₉Ge₉ oxide", "family": "amorphous oxide semiconductors", "design": {"base": "In", "second": "Ge", "second_percent": 9, "third": "Zn", "third_percent": 29, "fourth": null, "fourth_percent": 0}, "nominal_atomic_percent": {"Ge": 3.75, "In": 25.83, "O": 58.33, "Zn": 12.08}, "method": "One cell of this glass, which learned potentials quenched from the melt and DFT then relaxed. One cell's values scatter about the glass's. Springs kept the hot anions from pairing. So fast a quench leaves more disorder than a real glass has, and the composition may really crystallise or unmix. VASP then calculated the cells in r²SCAN+rVV10 at one k-point, without spin. A cell counts as relaxed if no force is over 0.15 eV/Å. A learned potential proposes how the ions follow a strain or a field, and directions in which it slides are pinned. That can leave one cell's modulus a fifth too high. The moduli are Voigt's averages, an upper bound. Neighbours are counted within 1.32 times the cation's usual distance to its three nearest anions, and their means are over the cations. The mean bond length averages each kind of bond's median. The formation energy is from the elements' crystals and molecules, whose runs had their own cutoff and k-meshes, with no correction. The electrons' responses are plain r²SCAN's. The spectrum is of independent electrons on a finer mesh, with the empty bands raised by HSE06's shift. Tauc's line is fitted where α is 30,000 to 200,000 per cm, and no gap is given where it ends well below the cells' lowest transitions. The index is at 633 nm, from ε∞ in a finite field, with that spectrum's dispersion.", "check_against_measurements": {"summary": "Against measurements on dense films and bulk glasses of oxides and oxynitrides, this method's mean error, and its root-mean-square error in a change, were: density 1% low and 5% (45 cases); Young's modulus 18% low and 21% (29 cases); index 1% high and 3% (34 cases); dielectric constant κ 3% low and 37% (76 cases); Tauc gap 13% low and 23% (31 cases, and 1 with no value). Over amorphous materials of all sorts, they were 1% high and 2% for 50 bond lengths, and 1% high and 13% for 53 coordination numbers. No formation energy or thermal conductivity was compared.", "properties": {"density": {"bar": "met", "least_change_taken_as_resolved": "12%"}, "Young's modulus": {"bar": "missed, with an error in a change of 21% (23% among films), against a bar of 11% and 64% for predicting no change", "least_change_taken_as_resolved": "26%"}, "refractive index": {"bar": "missed, with an error in a change of 4.1% among films, against a bar of 3.5% and 19% for predicting no change", "least_change_taken_as_resolved": "7%"}, "dielectric constant κ": {"bar": "missed, with an error in a change of 37% (45% among films), against a bar of 15% and 90% for predicting no change", "least_change_taken_as_resolved": "57%"}, "mean bond length": {"bar": "missed, with an error in a change of 2.7% among films, against a bar of 2% and 22% for predicting no change", "least_change_taken_as_resolved": "4%"}, "mean coordination number": {"bar": "missed, with an error in a change of 13% (15% among films), against a bar of 10% and 69% for predicting no change", "least_change_taken_as_resolved": "17%"}}}, "atoms_in_the_cell": {"Ge": 4, "In": 26, "O": 60, "Zn": 13}, "density_g_per_cm3": 6.323, "youngs_modulus_gpa": 102.809, "mean_coordination": 5.047, "mean_bond_length_angstrom": 2.084, "formation_energy_ev_per_atom": -1.7, "bulk_modulus_gpa": 97.893, "shear_modulus_gpa": 38.797, "failures": [], "structure_from_the_learned_potential": {"cubic_cell_side_angstrom": 11.038, "positions_angstrom": {"Ge": [[8.46, 7.035, 8.683], [9.718, 9.037, 2.581], [0.567, 7.044, 9.528], [7.726, 3.906, 0.127]], "In": [[9.304, 3.645, 2.716], [6.945, 5.022, 4.651], [4.798, 8.047, 4.864], [5.674, 1.608, 1.347], [5.04, 10.796, 9.765], [8.376, 8.396, 5.781], [8.814, 0.946, 0.565], [7.614, 1.759, 8.677], [0.789, 7.535, 6.492], [9.632, 10.061, 8.562], [8.92, 1.823, 5.787], [1.151, 4.534, 0.828], [0.846, 9.325, 0.462], [3.237, 10.466, 6.636], [5.517, 5.376, 7.601], [9.348, 4.961, 6.608], [4.534, 4.697, 2.403], [2.621, 1.618, 0.07], [6.82, 10.521, 3.603], [1.373, 5.336, 4.134], [3.597, 7.834, 8.352], [5.512, 2.218, 5.117], [2.047, 4.536, 7.386], [1.586, 2.116, 5.464], [3.167, 6.932, 0.771], [0.336, 0.724, 2.645]], "O": [[4.847, 6.507, 9.251], [4.147, 3.084, 0.897], [8.434, 6.414, 5.27], [7.645, 5.718, 7.86], [3.374, 9.669, 4.671], [8.075, 8.564, 7.919], [5.565, 8.97, 10.868], [2.765, 5.238, 10.739], [6.089, 1.523, 10.145], [8.45, 0.266, 7.278], [9.981, 10.322, 1.385], [2.074, 7.958, 10.259], [3.948, 3.992, 8.289], [1.331, 0.267, 6.492], [2.678, 8.701, 1.754], [1.042, 2.907, 10.616], [5.492, 8.975, 2.958], [8.753, 9.52, 3.995], [7.467, 2.727, 1.423], [3.71, 1.456, 5.996], [1.683, 6.418, 8.222], [1.437, 0.17, 0.936], [10.63, 1.33, 4.751], [5.817, 3.612, 3.496], [4.18, 0.235, 0.634], [10.078, 2.032, 1.768], [2.647, 5.504, 2.401], [5.196, 6.385, 1.196], [10.133, 6.561, 8.283], [2.122, 8.886, 7.424], [8.609, 5.019, 1.203], [0.245, 5.474, 6.039], [8.047, 7.189, 10.362], [2.465, 4.024, 5.361], [4.441, 6.911, 6.569], [11.023, 5.97, 10.79], [3.178, 0.966, 9.094], [5.651, 6.395, 3.821], [8.732, 3.772, 4.692], [10.317, 9.02, 6.483], [8.804, 2.821, 10.177], [0.289, 9.796, 3.589], [10.824, 7.838, 1.847], [4.789, 9.776, 7.942], [7.27, 1.095, 4.853], [0.973, 2.809, 7.607], [6.393, 4.569, 10.3], [0.136, 4.557, 2.665], [1.853, 7.259, 4.722], [6.116, 3.973, 6.225], [10.714, 8.617, 9.794], [8.208, 8.153, 1.76], [9.092, 3.046, 7.492], [5.149, 0.909, 3.332], [8.214, 10.705, 10.043], [2.054, 1.543, 3.471], [10.769, 0.644, 9.243], [5.987, 1.39, 7.376], [7.175, 11.022, 1.58], [6.467, 9.304, 5.504]], "Zn": [[6.507, 7.404, 2.368], [6.129, 6.894, 10.583], [4.453, 9.552, 1.45], [7.447, 9.422, 0.313], [9.465, 6.756, 0.771], [4.28, 2.135, 7.894], [10.967, 10.484, 5.403], [1.363, 0.913, 8.344], [3.425, 0.298, 3.662], [10.648, 2.643, 9.189], [6.542, 10.62, 6.907], [1.907, 8.706, 3.523], [4.376, 4.304, 10.263]]}}, "structure_relaxed_by_dft": {"cubic_cell_side_angstrom": 11.013, "positions_angstrom": {"Ge": [[8.435, 7.018, 8.663], [9.707, 9.019, 2.585], [0.566, 7.021, 9.503], [7.704, 3.909, 0.124]], "In": [[9.268, 3.632, 2.714], [6.938, 5.01, 4.638], [4.759, 8.018, 4.848], [5.663, 1.616, 1.363], [5.043, 10.774, 9.748], [8.351, 8.38, 5.763], [8.8, 0.941, 0.549], [7.597, 1.745, 8.655], [0.796, 7.524, 6.472], [9.605, 10.029, 8.537], [8.907, 1.816, 5.776], [1.141, 4.51, 0.832], [0.846, 9.308, 0.451], [3.229, 10.45, 6.634], [5.508, 5.344, 7.594], [9.335, 4.947, 6.592], [4.522, 4.687, 2.419], [2.623, 1.615, 0.075], [6.803, 10.493, 3.596], [1.37, 5.327, 4.124], [3.597, 7.818, 8.341], [5.518, 2.202, 5.106], [2.059, 4.526, 7.372], [1.585, 2.121, 5.45], [3.165, 6.912, 0.759], [0.339, 0.74, 2.641]], "O": [[4.824, 6.473, 9.239], [4.128, 3.082, 0.909], [8.427, 6.403, 5.244], [7.628, 5.698, 7.834], [3.36, 9.652, 4.672], [8.029, 8.548, 7.898], [5.537, 8.939, 10.835], [2.734, 5.225, 10.701], [6.059, 1.552, 10.111], [8.434, 0.251, 7.238], [9.956, 10.298, 1.37], [2.073, 7.949, 10.224], [3.945, 3.967, 8.271], [1.319, 0.275, 6.478], [2.67, 8.678, 1.742], [1.041, 2.888, 10.583], [5.468, 8.95, 2.955], [8.738, 9.513, 3.998], [7.452, 2.727, 1.425], [3.702, 1.445, 5.964], [1.689, 6.402, 8.195], [1.448, 0.17, 0.945], [10.611, 1.343, 4.72], [5.825, 3.593, 3.482], [4.183, 0.241, 0.635], [10.061, 2.038, 1.75], [2.639, 5.499, 2.401], [5.189, 6.358, 1.196], [10.112, 6.546, 8.26], [2.117, 8.875, 7.419], [8.564, 5.027, 1.218], [0.246, 5.464, 6.007], [8.031, 7.179, 10.347], [2.486, 4.024, 5.347], [4.441, 6.884, 6.563], [10.987, 5.939, 10.76], [3.171, 0.938, 9.067], [5.626, 6.369, 3.819], [8.725, 3.765, 4.699], [10.288, 8.993, 6.483], [8.79, 2.825, 10.157], [0.287, 9.781, 3.58], [10.814, 7.814, 1.849], [4.792, 9.743, 7.932], [7.285, 1.121, 4.786], [0.967, 2.807, 7.576], [6.374, 4.559, 10.251], [0.12, 4.552, 2.663], [1.878, 7.247, 4.715], [6.113, 3.954, 6.21], [10.674, 8.596, 9.777], [8.19, 8.134, 1.772], [9.074, 3.034, 7.493], [5.139, 0.903, 3.327], [8.162, 10.689, 9.995], [2.058, 1.579, 3.448], [10.721, 0.637, 9.243], [5.975, 1.368, 7.342], [7.16, 10.998, 1.57], [6.438, 9.273, 5.483]], "Zn": [[6.489, 7.384, 2.365], [6.116, 6.87, 10.557], [4.433, 9.534, 1.452], [7.428, 9.387, 0.315], [9.447, 6.741, 0.787], [4.269, 2.116, 7.872], [10.926, 10.464, 5.399], [1.341, 0.912, 8.335], [3.41, 0.308, 3.666], [10.606, 2.655, 9.151], [6.517, 10.547, 6.924], [1.909, 8.697, 3.511], [4.357, 4.293, 10.248]]}}, "run_times": ["melt and quench on the learned potential PET-MAD-S 1.6 (with VASP's single points, to correct its pressure), 6 runs (98 to 103 atoms): 2,750 to 6,869 s each on 16 vCPUs (AMD EPYC).", "r²SCAN+rVV10 relaxation in VASP, 6 runs (98 to 103 atoms): 857 to 4,164 s each on 16 vCPUs (AMD EPYC).", "r²SCAN response to a field in VASP, 4 runs (98 to 101 atoms): 2,970 to 5,113 s each on 16 vCPUs (AMD EPYC, Intel Xeon).", "r²SCAN+rVV10 force constants in VASP, 4 runs (98 to 101 atoms): 2,021 to 5,714 s each on 16 vCPUs (AMD EPYC).", "r²SCAN+rVV10 elastic constants in VASP, 6 runs (98 to 103 atoms): 3,041 to 4,498 s each on 16 vCPUs (AMD EPYC).", "HSE06 levels in VASP, 4 runs (98 to 101 atoms): 250 to 886 s each on 16 vCPUs (AMD EPYC).", "r²SCAN optical spectrum in VASP, 4 runs (98 to 101 atoms): 1,403 to 3,881 s each on 16 vCPUs (AMD EPYC, Intel Xeon).", "r²SCAN response to a field in VASP (again, by damped steps, as the Born charges had missed their sum rule) (101 atoms): 5,028 s on 16 vCPUs (AMD EPYC)."]}